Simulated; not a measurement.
{"formula": "Ca5(PO4)3F", "space_group": "P6_3/m", "property": "relaxed structure and ground state", "method": {"name": "HSEsol", "program": "dft", "in_general": "The crystal is relaxed with density functional theory in a plane-wave PAW code, using HSEsol, a hybrid of PBEsol with a quarter of exact exchange at short range, with spin. DFT starts from a learned potential's guess (PET-MAD or PET-OMat) where that lies near the starting structure, and from the starting structure too where the guess goes far. A few collinear magnetic orders are tried wherever a moment survives, and the relaxation keeps the starting symmetry unless such an order lowers it. All this is at 0 K, for perfectly ordered crystals, without zero-point energy, spin–orbit coupling, a Hubbard U or long-range dispersion forces. Here r²SCAN relaxes each crystal first and searches its magnetic orders. HSEsol then relaxes it again on a coarser k-mesh, and its energy is corrected to the usual mesh by the change that r²SCAN shows between the two. In HSE06, where we tested it, that leaves an error of about 2 meV per atom in an insulator, and up to 20 in a metal. Where both functionals give a crystal no moments and a gap of over 0.15 eV, and r²SCAN shows that the coarser mesh displaces its structure, that is corrected in the same way.", "caveats": ["HSEsol keeps HSE06's screening length, which HSE06's authors chose partly by its agreement with 13 solids' measured band gaps, and this crystal may have been among them."]}, "values": {"volume_Å3_per_atom": 12.16, "density_g_per_cm3": 3.28, "formation_energy_eV_per_atom": -3.21, "band_gap_eV": 7.49, "least_direct_gap_eV": 7.54, "magnetic_order": "none"}, "structure": {"cell": {"a": 9.302, "c": 6.814}, "sites": [["Ca", "4f", "1/3", "2/3", 0.0012], ["Ca", "6h", 0.0043, 0.2472, 0.25], ["P", "6h", 0.3988, 0.3686, 0.25], ["O", "6h", 0.1577, 0.6725, 0.25], ["O", "6h", 0.5333, 0.123, 0.25], ["O", "12i", 0.0857, 0.3415, 0.5693], ["F", "2a", 0, 0, 0.25]], "relaxed_in": "HSEsol", "starting_structure": "a measured one from the Crystallography Open Database", "before_relaxation": {"space_group": "P6_3/m", "cell": {"a": 9.372, "c": 6.883}, "sites": [["Ca", "4f", "1/3", "2/3", 0.0011], ["Ca", "6h", 0.0071, 0.249, 0.25], ["P", "6h", 0.3984, 0.369, 0.25], ["O", "6h", 0.1575, 0.6731, 0.25], ["O", "6h", 0.5335, 0.1211, 0.25], ["O", "12i", 0.084, 0.3411, 0.5708], ["F", "2a", 0, 0, 0.25]]}}, "measured": ["Measured at an unlisted temperature: a = 9.372 Å and c = 6.883 Å (source paper unknown; COD 2104755). The relaxed volume is 2.5% smaller. In the measured cell, the relaxed fractional coordinates put every atom within 0.03 Å of its measured place."], "notes_on_the_results": {"notes": ["Relaxed Ca₅(PO₄)₃F: space group P6_3/m, 42 atoms in the primitive cell, 12.16 Å³ per atom, 3.28 g/cm³", "Neighbours: Ca1 has 9 O (3 at 2.37, 3 at 2.42 and 3 at 2.78 Å). Ca2 has 1 F at 2.28 Å and 6 O at 2.33 to 2.70 Å [distorted CaFO₆ pentagonal bipyramid]. P has 4 O (3 at 1.53 and 1 at 1.54 Å). O1 and O3 have 1 P at 1.53 Å and 3 Ca (2 at 2.33 to 2.45 and 1 at 2.70 to 2.78 Å). O2 has 1 P at 1.54 Å and 3 Ca (1 at 2.34 and 2 at 2.42 Å). F has 3 Ca at 2.28 Å. The shortest Ca–P distance is 3.02 Å and Ca–Ca 3.39 Å.", "Formation energy: −3.210 eV per atom, from fcc Ca (space group Fm-3m), black P (space group Cmce; measured enthalpies start from red P or else from white P, which lies higher), O₂ molecules and F₂ molecules.", "Magnetism: no moments.", "r²SCAN had relaxed the crystal to 12.42 Å³ per atom.", "Band gap (HSEsol): 7.49 eV, indirect, from a point near k = (0.2, 0.09, 0) to Γ. At their nearest, the two edges' k-points lie 0.20 Å⁻¹ apart. The least direct gap is 7.54 eV, at Γ. On this structure r²SCAN's gap is 6.55 eV, and its least direct gap is 6.60 eV. Here k is in the reciprocal axes of the conventional cell."]}, "run_times": {"this_calculation": ["The learned potential PET-MAD, first guess at the structure, which DFT may not use (42 atoms): 18 s on 4 vCPUs (Intel Xeon).", "r²SCAN single point, 3 runs (42 atoms): from 11 s (36 k-points, spin-polarised) to 11 s (96 k-points) on 16 vCPUs (AMD EPYC), summing to 33 s.", "r²SCAN single point (42 atoms, 12 k-points): 9 s on 4 vCPUs (AMD EPYC).", "r²SCAN relaxation (42 atoms, 36 k-points, 5 steps): 12 s on 16 vCPUs (AMD EPYC).", "HSEsol relaxation (42 atoms, 12 k-points, 7 steps): 4.5 min on 16 vCPUs (AMD EPYC).", "r²SCAN single point with band energies, 3 runs (42 atoms, 36 k-points): from 18 s (bands at 49 k-points) to 26 s (bands at 17 k-points) on 16 vCPUs, summing to 62 s.", "HSEsol single point with band energies (42 atoms, 12 k-points, bands at 1 k-point): 51 s on 16 vCPUs (AMD EPYC).", "Together these used 1.9 vCPU-hours."]}}